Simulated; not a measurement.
{"formula": "SrCuZn2F8", "space_group": "Cmmm", "property": "effective masses", "method": {"name": "r²SCAN without spin–orbit coupling or phonons, as the bare bands' conductivity masses, averaged over each edge's carriers at 300 K", "program": "The DFT code and BoltzTraP2 26.3.1"}, "notes": ["A carrier's mass is the harmonic mean over directions.", "The distance to the next band is the least at one k-point, among the states within 0.1 eV of the edge.", "A density-of-states mass is that of one band with both spins which would hold as many carriers.", "The moments are held in their order, which a real crystal may have lost at 300 K. Another order, even of nearly the same energy, can halve or double a heavy mass.", "Values are capped at 50 mₑ. A heavier mass is only rough, and the interpolation's noise can make it far too light.", "Coordinates of k are in the reciprocal axes of the conventional cell.", "The remaining notes are on the crystal's structure and ground state.", "r²SCAN can choose the wrong magnetic order, or give one to a crystal that really has none."], "caution": "Some of these results are doubtful; see the notes after them.", "structure": {"cell": {"a": 6.792, "b": 7.23, "c": 6.528}, "sites": [["Sr", "2a", 0, 0, 0], ["Cu", "2d", 0, 0, 0.5], ["Zn", "4l", 0, 0.5, 0.2675], ["F", "4i", 0, 0.3321, 0], ["F", "4j", 0, 0.3137, 0.5], ["F", "8o", 0.2028, 0, 0.2913]], "relaxed_in": "r²SCAN", "starting_structure": "a calculated one from the Alexandria database"}, "values": {"electron_mass_mₑ": 48, "electron_masses_by_direction_mₑ": {"along a": 31, "along c": 35, "along b": "over 50"}, "electron_density_of_states_mass_mₑ": 22, "effective_density_of_conduction_states_at_300_K_per_cm3": 2.5e+21, "conduction_bottom_at": "zone-boundary point k = (0, 1, 0)", "distance_to_the_next_conduction_band_of_its_spin_eV": 2.19, "distance_to_the_conduction_bottom_of_the_other_spin_eV": 2.18, "hole_mass_mₑ": 4.2, "hole_masses_by_direction_mₑ": {"along b": 1.5, "along a": 34, "along c": "over 50"}, "hole_density_of_states_mass_mₑ": 7.2, "effective_density_of_valence_states_at_300_K_per_cm3": 4.8e+20, "valence_top_at": "near k = (0, 0.44, 0.5)", "distance_to_the_next_valence_band_of_its_spin_eV": 1.08, "distance_to_the_valence_top_of_the_other_spin_eV": 0.7}, "ground_state": {"method": "r²SCAN", "program": "dft", "energy_above_hull_meV_per_atom": 93, "magnetic_order": "ferromagnetic", "kind_of_order_is_decided_in_this_method": false}, "notes_on_the_results": {"notes": ["Electrons, whose edge lies at the zone-boundary point k = (0, 1, 0): 30.6 mₑ along a, 34.6 along c and 1300 along b, with a harmonic mean of 48.1. Their density-of-states mass, that of one band with both spins which would hold as many carriers as all their valleys do, is 21.8 mₑ. At the edge's own wavevector, the next band of its spin lies 4.36 eV higher. Among the states within 0.1 eV of the edge, that vertical distance falls to about 2.19 eV. The other spin's edge lies about 2.18 eV higher.", "Holes, whose edge lies at a point near k = (0, 0.44, 0.5): 1.49 mₑ along b, 34.0 along a and 50 along c, with a harmonic mean of 4.16. Their density-of-states mass, that of one band with both spins which would hold as many carriers as all their valleys do, is 7.16 mₑ. At the edge's own wavevector, the next band of its spin lies 1.20 eV lower. Among the states within 0.1 eV of the edge, that vertical distance falls to about 1.08 eV. The other spin's edge lies about 0.70 eV lower.", "HSE06 puts the conduction bottom near k = (0.45, 0, 0.5), so the electrons' masses may differ from these.", "The gap of these bands, 1.14 eV, is well under HSE06's, 4.43, but HSE06 can overstate the gaps of such compounds, so either may be the nearer.", "The remaining notes are on the crystal's structure and ground state.", "The magnetic order is undecided, since the lowest states are too close to rank with confidence.", "The gap depends on the order: in r²SCAN and on the same k-points, another state, with opposed spins and no net moment, has a gap that is 0.09 eV wider.", "Without a U, the gap in r²SCAN of a compound with moments on an open d shell can be several times too narrow."], "on_the_method": {"known_error": "We have no test on magnets or on bands as narrow as its electrons' and holes', whose masses depend strongly on the functional, and whose real carriers often hop as small polarons."}}, "run_times": {"this_property": ["r²SCAN single point with band energies, 4 runs (12 atoms, 256 k-points, spin-polarised): from 17 s (bands at 285 k-points) to 28 s (bands at 320 k-points) on 16 vCPUs (AMD EPYC), summing to 81 s.", "BoltzTraP2, band interpolation and Boltzmann transport (12 atoms, 2 bands, 320 irreducible k-points): 3 s on 4 vCPUs (AMD EPYC).", "Together these used 22 vCPU-minutes."]}}